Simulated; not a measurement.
{"formula": "RhPb", "space_group": "P6/mmm", "property": "relaxed structure and ground state", "method": {"name": "PBE+D3", "program": "dft", "in_general": "The crystal is relaxed with density functional theory in a plane-wave PAW code, using PBE+D3, with spin. That is PBE, a GGA functional, with the D3(BJ) correction for dispersion forces. DFT starts from a learned potential's guess (PET-MAD or PET-OMat) where that lies near the starting structure, and from the starting structure too where the guess goes far. A few collinear magnetic orders are tried wherever a moment survives, and the relaxation keeps the starting symmetry unless such an order lowers it. All this is at 0 K, for perfectly ordered crystals, without zero-point energy, spin–orbit coupling or a Hubbard U."}, "structure": {"cell": {"a": 5.69, "c": 4.46}, "sites": [["Rh", "3f", 0.5, 0, 0], ["Pb", "1a", 0, 0, 0], ["Pb", "2d", "1/3", "2/3", 0.5]], "relaxed_in": "PBE+D3", "starting_structure": "a measured one from the Crystallography Open Database", "before_relaxation": {"space_group": "P6/mmm", "cell": {"a": 5.678, "c": 4.428}, "sites": [["Rh", "3f", 0.5, 0, 0], ["Pb", "1a", 0, 0, 0], ["Pb", "2d", "1/3", "2/3", 0.5]]}}, "values": {"volume_Å3_per_atom": 20.85, "density_g_per_cm3": 12.35, "formation_energy_eV_per_atom": -0.043, "band_gap_eV": 0.0, "magnetic_order": "none"}, "measured": ["Measured at an unlisted temperature: a = 5.678 Å and c = 4.428 Å (Zeitschrift für Metallkunde 63, 751, 1972; COD 1537877). The relaxed volume is 1.1% larger."], "notes_on_the_results": {"notes": ["Relaxed RhPb: space group P6/mmm, 6 atoms in the primitive cell, 20.85 Å³ per atom, 12.35 g/cm³", "Neighbours: Rh has 6 Pb (4 at 2.77 and 2 at 2.85 Å) and 4 Rh at 2.85 Å. Pb1 has 6 Rh at 2.85 Å. Pb2 has 6 Rh at 2.77 Å and 3 Pb at 3.29 Å.", "Formation energy: −0.043 eV per atom, from fcc Rh (space group Fm-3m) and fcc Pb (space group Fm-3m).", "Magnetism: no moments. No lower state came from starting with parallel spins.", "Band gap (PBE+D3): none, so it is a metal. The density of states at the Fermi level, averaged over about 0.1 eV, is 0.34 per eV per atom."]}, "run_times": {"this_calculation": ["PBE+D3 single point, 5 runs (6 atoms): from 5 s (80 k-points, spin-polarised) to 10 s (891 k-points) on 4 vCPUs (AMD EPYC), summing to 39 s.", "PBE+D3 relaxation, 2 runs (6 atoms, 4 steps): 9 s (891 k-points) and 12 s (441 k-points) on 4 vCPUs (AMD EPYC).", "PBE+D3 single point with band energies (6 atoms, 441 k-points, bands at 166 k-points): 14 s on 4 vCPUs (Intel Xeon).", "s-dftd3, D3 dispersion energies at several volumes (6 atoms): 1 s on 4 vCPUs (AMD EPYC).", "Together these used 5.0 vCPU-minutes."]}}